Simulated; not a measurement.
{"formula": "Bi12TiO20", "space_group": "I23", "property": "surface energy and band edges", "of": {"face": "(2 1 1)", "terminations": ["Bi3O, with 2 O at 0.25 Å beneath it as cut", "O, with Bi at 0.20 Å beneath it as cut"]}, "method": {"name": "r²SCAN on a slab", "program": "dft"}, "notes": ["The cut breaks 12.5 Bi–O (2.08 to 2.63 Å) bonds per nm², for the two new faces together.", "The slab's two sides differ, so its energy and stress are their means, and any pair of numbers is in the order of the terminations.", "The slab is bare and stoichiometric. A learned potential (PET-OMat) chose its cut.", "The values leave out spin–orbit coupling.", "The remaining notes are on the crystal's structure and ground state.", "With spin–orbit coupling a gap in r²SCAN is usually too narrow, so it needn't be nearer the real one than the gap without."], "caution": "Some of these results are doubtful; see the notes after them.", "values": {"mean_surface_energy_J_per_m2": null, "ionisation_energy_eV": null, "electron_affinity_eV": null}, "structure": {"cell": {"a": 10.216}, "sites": [["Bi", "24f", 0.0159, 0.1769, 0.3189], ["Ti", "2a", 0, 0, 0], ["O", "8c", 0.1932, 0.1932, 0.1932], ["O", "8c", 0.3967, 0.3967, 0.3967], ["O", "24f", 0.0125, 0.3667, 0.7479]], "relaxed_in": "r²SCAN", "starting_structure": "a calculated one from the Materials Project", "slab": {"atoms": 165, "thickness_A": 20.9, "surface_cell": {"a": 8.85, "b": 14.45, "gamma": 90.0}}}, "ground_state": {"method": "r²SCAN", "program": "dft", "energy_above_hull_meV_per_atom": 0, "magnetic_order": "none"}, "notes_on_the_results": {"notes": ["As cut, the slab has an electric field inside, from a polar cut or from charge that passes between its sides, and it wasn't relaxed. Another termination of this face needn't have one. Such a field tilts a slab's levels, and makes its energy depend on its thickness. So its figures are unreliable, and none is given as a value.", "The remaining notes are on the crystal's structure and ground state.", "The ground state's band edges weren't searched for again with spin–orbit coupling, so its gap with that may be too wide.", "Without spin–orbit coupling, a wide gap in r²SCAN of an oxide of Bi is typically within about 10% of the measured edge of absorption."], "on_the_method": {"known_error": "None applies, since it gives no value."}}, "run_times": {"this_property": ["The learned potential PET-OMat, first guess at the structure, which DFT may not use (33 atoms): 10 s on 4 vCPUs (AMD EPYC).", "The learned potential PET-OMat, screening and relaxations of candidate slabs, 6 runs: from 9 s (at most 128 atoms) to 8.4 min (at most 200 atoms, 5 faces) on 16 vCPUs, summing to 20 min.", "r²SCAN relaxation in a fixed cell, 6 runs (cell with vacuum): from 32 s (66 atoms, 4 k-points, 7 steps) to 2.9 min (198 atoms, 2 k-points, 8 steps) on 16 vCPUs, summing to 9.7 min.", "r²SCAN single point, 18 runs: from 17 s (66 atoms, 4 k-points, cell with vacuum) to 16 min (165 atoms, 28 k-points, cell with vacuum) on 16 vCPUs, summing to 66 min.", "r²SCAN single point, 4 runs (33 atoms): from 32 s (32 k-points) to 63 s (36 k-points) on 4 vCPUs (AMD EPYC), summing to 3.3 min.", "r²SCAN single point with band energies, 3 runs (cell with vacuum): from 2.0 min (99 atoms, 4 k-points, bands at 14 k-points) to 15 min (198 atoms, 4 k-points, bands at 10 k-points) on 16 vCPUs, summing to 19 min.", "r²SCAN single point with band energies (33 atoms, 3×3×3 k-mesh, bands at 1 k-point): 19 s on 4 vCPUs (AMD EPYC).", "HSE06 single point with band energies (33 atoms, 3×3×3 k-mesh, bands at 2 k-points): 1.7 min on 16 vCPUs (AMD EPYC).", "HSE06 single point (132 atoms, 2 k-points, cell with vacuum): 2.5 h on 32 vCPUs (Intel Xeon).", "HSE06 single point, 2 runs (66 atoms, 4 k-points, cell with vacuum): 36 to 61 min each on 16 vCPUs (AMD EPYC).", "Together these used 136 vCPU-hours.", "These runs were for 6 cuts of its faces together."]}}